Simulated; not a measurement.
{"formula": "Zr3RuIr2Ga3", "space_group": "P-62m", "property": "Mössbauer parameters", "of": {"nucleus": "99Ru"}, "method": {"name": "r²SCAN", "program": "dft", "known_error": "In our tests its isomer shifts missed 11 measured ones by 0.06 mm/s on average, of a range of 1.9."}, "notes": ["The parameters are for atoms at rest. Velocities are for the γ ray of 89.4 keV. The coupling is eQVzz, for the excited level's tabulated quadrupole moment Q of +231 mb (Stone, IAEA, INDC(NDS)-0833, 2021).", "The isomer shift is against Ru metal, from the density at the nucleus by a straight line that is fitted to the measured shifts of 11 sites. Four of those are complex ions, which we calculated in salts of our own choice. We haven't compared this nucleus's calculated couplings with measured ones.", "Spin–orbit coupling is left out, which can move the gradients at and beside Ir. In our tests it moved some heavy elements' by next to nothing, and Bi's in Bi₂Se₃ by over half."], "structure": {"cell": {"a": 7.359, "c": 3.242}, "sites": [["Zr", "3f", 0.3873, 0, 0], ["Ru", "1a", 0, 0, 0], ["Ir", "2d", "1/3", "2/3", 0.5], ["Ga", "3g", 0.7239, 0, 0.5]], "relaxed_in": "r²SCAN", "starting_structure": "a calculated one from the Open Quantum Materials Database"}, "values": {"sites": {"Ru": {"isomer_shift_mm_per_s": -0.39, "quadrupole_coupling_mm_per_s": 1.24, "Vzz_1e21_V_per_m2": 16.0, "asymmetry": 0, "Vzz_axis": "along c"}}}, "ground_state": {"method": "r²SCAN", "program": "dft", "energy_above_hull_meV_per_atom": 0, "magnetic_order": "none"}, "notes_on_the_results": {"notes": ["By Löwdin's projections, Ru's d orbitals hold 7.46 electrons, and dxy + dx²−y² − (dxz + dyz)/2 − dz² is +0.27, with z along the axis of Vzz. These counts move charge from anions to cations, so they compare only between sites with like neighbours, and to about 0.03 electron. A positive imbalance makes Vzz more positive, but uneven p orbitals, which aren't counted, often outweigh it."]}, "run_times": {"this_property": ["r²SCAN single point with electric field gradients (9 atoms, 3,025 k-points): 19 s on 16 vCPUs (AMD EPYC).", "r²SCAN single point with electric field gradients (9 atoms, 1,620 k-points): 39 s on 4 vCPUs (AMD EPYC).", "r²SCAN single point (9 atoms, 735 k-points): 28 s on 4 vCPUs (AMD EPYC).", "Together these used 9.5 vCPU-minutes."]}}